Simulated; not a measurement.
{"formula": "Fe2Pd8Pt", "space_group": "Immm", "property": "relaxed structure and formation energy", "method": {"name": "r²SCAN", "program": "dft", "known_error": "On magnetic metals in our tests, it missed measured formation enthalpies by 0.08 eV per atom and volumes by 2% on average. Its competing phases and elements may have used any of our builds. Put on one zero, their energies agreed within 0.13 meV per atom in nine of ten, but about one magnetic run in fifty ended in another state."}, "notes": ["A learned potential took the relaxation's first steps, and DFT finished it. No distortion of lower symmetry was looked for, except any that an order of spins or orbitals brings, so the crystal may be unstable against one.", "The values with spin–orbit coupling rest on a further run, with no atom moved and the spins started along c. All the others leave it out.", "The hull is built from a list of measured and predicted phases of these elements, in the same method. Most of those were relaxed by a learned potential and then loosely by DFT, which in a few left the potential's cell as it was.", "In our tests the cohesive energies of 22 transition metals missed by 0.4 eV per atom on average, and a compound carries its elements' errors in proportion.", "The states at the Fermi level are averaged over about 0.1 eV.", "A label such as Pd1 counts that element's sites, in the structure's order.", "The formation energy is relative to ferromagnetic bcc Fe, fcc Pd (ferromagnetic in r²SCAN, unlike the real metal; the moments lower that metal by about 10 meV per Pd atom) and fcc Pt.", "Our list of phases has no other structure of this formula, so none was compared.", "r²SCAN puts the magnetic metals Cr, Fe and Co too low in energy beside many of their compounds, so one that has been made can seem unstable, most of all where that element is among its competing phases. In our tests, the formation energies of CoSb, Co₂P, Zr₂Co, HfCo₂, FeGe, FeSi and Cr₃Si lay about 0.1 to 0.2 eV per atom above measured ones, but those of Pt's alloys with Cr or Fe (CrPt₃, FePt, FePt₃ and Fe₃Pt) lay about as far below.", "r²SCAN can give a metal moments that are too large, or that the real one lacks, and can choose the wrong order."], "structure": {"cell": {"a": 4.035, "b": 6.92, "c": 11.85}, "sites": [["Fe", "4i", 0, 0, 0.192], ["Pd", "4g", 0, 0.1964, 0], ["Pd", "4j", 0.5, 0, 0.345], ["Pd", "8l", 0, 0.28, 0.3417], ["Pt", "2c", 0.5, 0.5, 0]], "relaxed_in": "r²SCAN", "before_relaxation": {"source": "a calculated one from the Alexandria database", "space_group": "Immm", "cell": {"a": 4.07, "b": 6.987, "c": 11.932}, "sites": [["Fe", "4i", 0, 0, 0.1932], ["Pd", "4g", 0, 0.1963, 0], ["Pd", "4j", 0.5, 0, 0.3451], ["Pd", "8l", 0, 0.2805, 0.3418], ["Pt", "2c", 0.5, 0.5, 0]]}}, "values": {"formation_energy_eV_per_atom": -0.074, "energy_above_hull_meV_per_atom": 84, "cohesive_energy_eV_per_atom": 4.42, "band_gap_eV": 0.0, "states_at_fermi_level_per_eV_per_atom": 0.53, "unenhanced_sommerfeld_coefficient_mJ_per_K2_per_mol_of_atoms": 1.26, "density_g_per_cm3": 11.62, "volume_Å3_per_atom": 15.04, "magnetic_order": "ferromagnetic", "kind_of_order_is_decided_in_this_method": true, "net_moment_μB_per_formula_unit": 9.62, "formation_energy_with_spin_orbit_eV_per_atom": -0.071, "band_gap_with_spin_orbit_eV": 0.0, "states_at_fermi_level_with_spin_orbit_per_eV_per_atom": 0.56, "dimensions_of_bonding": 3, "is_polar": false, "nearest_neighbours_Å": {"Fe–Pd": 2.56, "Pd–Pd": 2.69, "Pd–Pt": 2.7}, "neighbours": {"Fe": "10 Pd at 2.56 to 2.71 Å", "Pd1": "2 Fe at 2.65 Å, 7 Pd (1 at 2.72, 4 at 2.76 and 2 at 2.79 Å) and 2 Pt at 2.91 Å", "Pd2": "8 Pd (2 at 2.69, 2 at 2.79 and 4 at 2.80 Å), 2 Fe at 2.71 Å and 2 Pt at 2.73 Å [cuboctahedron]", "Pd3": "3 Fe (2 at 2.56 and 1 at 2.63 Å), 8 Pd at 2.69 to 3.05 Å and 1 Pt at 2.70 Å", "Pt": "12 Pd (4 at 2.70, 4 at 2.73 and 4 at 2.91 Å) [cuboctahedron]"}, "shortest_distances_of_other_pairs_Å": {"Fe–Pt": 3.65}, "lowest_mixture_of_other_formulas": [{"formula": "FePd5", "space_group": "Cmmm", "share_of_atoms": 0.818, "formation_energy_eV_per_atom": -0.135, "structure_is_from": "Alexandria"}, {"formula": "FePdPt2", "space_group": "P4/mmm", "share_of_atoms": 0.182, "formation_energy_eV_per_atom": -0.261, "structure_is_by_analogy": true}], "energy_above_that_mixture_meV_per_atom": 84}, "run_times": {"relaxation_and_ground_state": ["The learned potential PET-OMat, first guess at the structure, which DFT may not use (11 atoms): 8 s on 4 vCPUs (AMD EPYC).", "r²SCAN single point, 2 runs (11 atoms): 23 s (300 k-points, light settings) and 27 s (72 k-points, spin-polarised) on 4 vCPUs (Intel Xeon).", "r²SCAN single point, 15 runs (spin-polarised): from 9 s (11 atoms, 300 k-points, light settings) to 92 s (22 atoms, 270 k-points) on 16 vCPUs (Intel Xeon), summing to 9.2 min.", "r²SCAN relaxation (11 atoms, 240 k-points, spin-polarised, 5 steps): 24 s on 16 vCPUs (Intel Xeon).", "r²SCAN single point with band energies (11 atoms, 540 k-points, bands at 233 k-points, spin-polarised): 62 s on 16 vCPUs (Intel Xeon).", "r²SCAN single point with density of states (11 atoms, 135 k-points, 1,080-point k-mesh for the density of states, spin-polarised): 25 s on 16 vCPUs (Intel Xeon).", "r²SCAN+SOC single point with density of states (11 atoms, 135 k-points, 1,080-point k-mesh for the density of states): 94 s on 16 vCPUs (Intel Xeon).", "Together these used 3.4 vCPU-hours."]}}